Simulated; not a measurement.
{"material": "P6₃/mmc Ti₂InN(0001) on Pnma HfSi(110)", "family": "joints between two conductors", "design": {"substrate": "HfSi", "film": "Ti2InN", "fit": 1}, "method": "One abrupt interface between two stoichiometric slabs in vacuum, at 0 K, with the film strained to the substrate. Indices are on the axes of each space group's standard setting. Each crystal was relaxed beforehand in r²SCAN+rVV10 in VASP. The learned potential PET-MAD ranked its faces and endings, and with D3 chose the arrangement, and but for magnetic metals and some other magnets set the film's thinning and inner displacements and each slab's far face, which DFT holds as they are. r²SCAN+rVV10 in our DFT code (PAW, 480 eV, dipole correction) relaxed up to 6 Å on each side of the interface, and the same atoms of each slab alone, for up to three pairs of endings. The values are those of the pair with the highest work of separation less the cost of its two cuts, which is the potential's less what the bare slabs gain in DFT.", "check_against_measurements": {"summary": "The works were compared with published values for 30 pairs. The 6 pairs of solid elements, whose values rest on estimated surface energies, were 0.27 J/m² off (root mean square), but the 24 of a metal on a carbide, nitride or boride, mostly measured as liquid drops and then raised by 28% (the median by which the solid metals' calculated surface energies exceed their liquids' measured surface tensions), were 1.3 J/m² too high on average, and their differences hardly beat predicting none (1.15 against 1.26 J/m²). The work functions of 41 faces, nearly all of elements, were 0.31 eV off, and 0.11 eV too low on average. Works between other compounds, and the distance, are unchecked. About a fifth of the library was added after this comparison: most of its magnets, ordered alloys and semimetals, every crystal of over 24 atoms, and those with Pr, Nd or a noble gas.", "properties": {"work of separation": {"bar": "missed, with an error in a change of 1.18 J/m², against a bar of 0.45 and 1.44 for predicting no change", "least_change_taken_as_resolved": "1.45 J/m²"}, "contact potential": {"bar": "missed, with an error in a change of 0.41 eV, against a bar of 0.30 and 0.82 for predicting no change", "least_change_taken_as_resolved": "0.45 eV"}}}, "warnings": ["Nothing tests how far the two crystals would react in time, or whether this interface could be grown. Other faces, endings or oxygen contents can give very different values."], "substrate": {"formula": "HfSi", "space_group": "Pnma", "lattice_lengths_A": [6.853, 3.761, 5.218], "face": "(110)", "cells_in_the_ending": 1, "outer_planes_before_relaxing": "Hf, Si₂ at 0.6 Å, Hf at 1.2 Å, Hf at 1.6 Å", "on_the_relaxed_bare_face": "each element's outermost atom lies at a depth of 0.0 Å for Hf and 0.1 Å for Si", "bare_work_function_eV": 3.79}, "film": {"formula": "Ti2InN", "space_group": "P6_3/mmc", "lattice_lengths_A": [3.065, 3.065, 13.999], "face": "(0001)", "cells_in_the_ending": 1, "outer_planes_before_relaxing": "Ti, N at 1.1 Å, Ti at 2.2 Å", "on_the_relaxed_bare_face": "each element's outermost atom lies at a depth of 0.0 Å for Ti, 1.1 Å for N and 4.6 Å for In", "note": "The lattice lengths are the unstrained crystal's, and the bare levels the strained film's.", "bare_work_function_eV": 4.87}, "fit": "10 cells of Ti₂InN(0001) on 2 of HfSi(110), with [1-100] along [001], in 81.6 Å² and 136 atoms; the film is strained by +2.0% and −1.7% in the plane and +0.0% along its normal", "values": {"work_of_separation_J_per_m2": 3.61, "shortest_distance_across_A": 2.53, "contact_potential_eV": 1.09}, "standard_errors": {}, "definitions": {"work_of_separation_J_per_m2": "The energy to part the interface into two relaxed slabs, with the film still strained.", "shortest_distance_across_A": "The shortest distance between an atom of the substrate and one of the film.", "contact_potential_eV": "The film's work function less the substrate's, on the bare faces that join."}, "search": ["the learned potential PET-MAD, with D3's dispersion, relaxed 64 placings of 4 pairs of endings, and has a work of separation of 4.08 J/m² for this one", "HfSi ends, before relaxing and in one cell of its face, in Hf, Si₂ at 0.6 Å, Hf at 1.2 Å, Hf at 1.6 Å", "Ti₂InN ends, before relaxing and in one cell of its face, in Ti, N at 1.1 Å, Ti at 2.2 Å"], "other_endings": ["in the same DFT with HfSi ending in Si, Hf at 0.4 Å, Hf at 0.9 Å, Si₂ at 1.5 Å (the cut goes through a plane of Si₂, and leaves it partly filled, with Si), which ranks 0.16 J/m² behind: contact potential +0.79 eV and work of separation 3.50 J/m², with a bare work function of 4.08 eV for HfSi and Ti–Si nearest across (its joined cell's furthest atom, of Si, moved 1.50 Å; less sure, for a rearranged joined cell)"], "bonding": "shortest distance across 2.53 Å (Ti–Si, the film's atom first); contacts within 1.17 times their covalent radii and 0.7 Å of both atoms' shortest: Ti–Si 13.5 per nm² at 2.53–3.01 Å, Ti–Hf 13.5 per nm² at 2.64–3.22 Å", "structure": {"cell_A": [[5.218, 0.0, 0.0], [0.0, 15.635, 0.0], [0.0, 0.0, 38.4]], "symbols": "Hf Si Si Hf Hf Si Si Hf Hf Si Si Hf Hf Si Si Hf Hf Si Si Hf Hf Si Si Hf Hf Si Si Hf Hf Si Si Hf Hf Si Si Hf Hf Si Si Hf Hf Si Si Hf Hf Si Si Hf Hf Si Si Hf Hf Si Si Hf In Ti N Ti In Ti N Ti In Ti N Ti In Ti N Ti In Ti N Ti In Ti N Ti In Ti N Ti In Ti N Ti In Ti N Ti In Ti N Ti In Ti N Ti In Ti N Ti In Ti N Ti In Ti N Ti In Ti N Ti In Ti N Ti In Ti N Ti In Ti N Ti In Ti N Ti In Ti N Ti", "substrate_atoms": 56, "positions_from_the_learned_potential_A": [[0.56, 3.13, 7.22], [3.16, 2.28, 7.33], [0.71, 5.71, 7.57], [3.23, 4.87, 8.22], [1.94, 7.91, 8.65], [4.52, 7.13, 8.89], [1.92, 2.65, 9.37], [4.57, 1.86, 9.77], [0.63, 4.86, 10.25], [3.32, 4.05, 10.73], [0.68, 7.43, 10.96], [3.24, 6.63, 11.38], [1.96, 1.8, 11.91], [4.49, 1.0, 12.32], [1.89, 4.42, 12.59], [4.58, 3.61, 13.0], [0.62, 6.57, 13.58], [3.28, 5.78, 14.01], [0.72, 1.32, 14.24], [3.27, 0.52, 14.75], [1.94, 3.56, 15.08], [4.58, 2.8, 15.48], [1.81, 6.05, 16.06], [4.44, 5.35, 16.49], [0.66, 0.54, 16.85], [3.08, 7.54, 17.41], [0.6, 3.28, 17.61], [3.15, 2.37, 17.49], [0.56, 10.94, 7.22], [3.16, 10.1, 7.33], [0.71, 13.53, 7.57], [3.23, 12.69, 8.22], [1.94, 0.09, 8.65], [4.52, 14.95, 8.89], [1.92, 10.47, 9.37], [4.57, 9.67, 9.77], [0.63, 12.67, 10.25], [3.32, 11.86, 10.73], [0.68, 15.25, 10.96], [3.24, 14.45, 11.38], [1.96, 9.62, 11.91], [4.49, 8.82, 12.32], [1.89, 12.24, 12.58], [4.59, 11.43, 12.98], [0.65, 14.41, 13.55], [3.31, 13.61, 13.97], [0.7, 9.14, 14.22], [3.22, 8.33, 14.71], [1.94, 11.39, 15.08], [4.56, 10.61, 15.45], [1.93, 13.93, 15.97], [4.57, 13.14, 16.32], [0.49, 8.3, 16.8], [3.39, 15.3, 17.52], [0.62, 10.9, 17.59], [3.15, 10.18, 17.46], [0.94, 4.24, 31.18], [1.83, 5.82, 28.72], [2.7, 4.26, 27.61], [0.95, 4.26, 26.51], [1.82, 5.83, 24.16], [0.94, 4.32, 21.79], [2.67, 4.28, 20.71], [1.81, 5.79, 19.27], [0.94, 7.37, 31.18], [1.83, 8.94, 28.72], [2.7, 7.38, 27.61], [0.95, 7.38, 26.51], [1.82, 8.95, 24.16], [0.95, 7.34, 21.75], [2.68, 7.35, 20.66], [1.81, 8.92, 19.58], [3.55, 5.81, 31.18], [4.44, 7.38, 28.72], [0.09, 5.82, 27.61], [3.56, 5.82, 26.51], [4.42, 7.39, 24.16], [3.53, 5.83, 21.74], [0.08, 5.81, 20.61], [4.43, 7.37, 19.54], [0.94, 10.5, 31.18], [1.83, 12.07, 28.72], [2.7, 10.51, 27.61], [0.95, 10.51, 26.51], [1.82, 12.08, 24.16], [0.95, 10.51, 21.82], [2.69, 10.52, 20.79], [1.86, 12.05, 19.6], [3.55, 8.93, 31.18], [4.44, 10.51, 28.72], [0.09, 8.95, 27.61], [3.56, 8.95, 26.51], [4.42, 10.52, 24.16], [3.53, 8.92, 21.81], [0.08, 8.9, 20.74], [4.48, 10.51, 19.75], [0.94, 13.62, 31.18], [1.83, 15.2, 28.72], [2.7, 13.64, 27.61], [0.95, 13.64, 26.51], [1.82, 15.21, 24.16], [0.97, 13.64, 21.77], [2.72, 13.66, 20.65], [1.87, 15.28, 19.62], [3.55, 12.06, 31.18], [4.44, 13.63, 28.72], [0.09, 12.07, 27.61], [3.56, 12.07, 26.51], [4.42, 13.64, 24.16], [3.56, 12.12, 21.8], [0.1, 12.13, 20.7], [4.45, 13.72, 19.5], [0.94, 1.12, 31.18], [1.83, 2.69, 28.72], [2.7, 1.13, 27.61], [0.95, 1.13, 26.51], [1.82, 2.7, 24.16], [0.93, 1.11, 21.85], [2.72, 1.12, 20.82], [1.81, 2.67, 19.79], [3.55, 15.19, 31.18], [4.44, 1.13, 28.72], [0.09, 15.2, 27.61], [3.56, 15.2, 26.51], [4.42, 1.14, 24.16], [3.57, 15.18, 21.82], [0.09, 15.2, 20.72], [4.46, 1.15, 19.64], [3.55, 2.68, 31.18], [4.44, 4.25, 28.72], [0.09, 2.69, 27.61], [3.56, 2.69, 26.51], [4.42, 4.26, 24.16], [3.55, 2.71, 21.87], [0.05, 2.71, 20.8], [4.4, 4.21, 19.58]], "relaxed_positions_A": [[0.56, 3.13, 7.22], [3.16, 2.28, 7.33], [0.71, 5.71, 7.57], [3.23, 4.87, 8.22], [1.94, 7.91, 8.65], [4.52, 7.13, 8.89], [1.92, 2.65, 9.37], [4.57, 1.86, 9.77], [0.63, 4.86, 10.25], [3.32, 4.05, 10.73], [0.68, 7.43, 10.96], [3.24, 6.63, 11.38], [1.96, 1.8, 11.91], [4.49, 1.0, 12.32], [1.88, 4.42, 12.6], [4.57, 3.61, 13.01], [0.63, 6.6, 13.58], [3.29, 5.8, 14.01], [0.74, 1.34, 14.26], [3.27, 0.54, 14.75], [1.95, 3.59, 15.1], [4.58, 2.83, 15.5], [1.81, 6.07, 16.07], [4.44, 5.38, 16.47], [0.68, 0.6, 16.89], [3.08, 7.57, 17.43], [0.61, 3.34, 17.63], [3.17, 2.42, 17.51], [0.56, 10.94, 7.22], [3.16, 10.1, 7.33], [0.71, 13.53, 7.57], [3.23, 12.69, 8.22], [1.94, 0.09, 8.65], [4.52, 14.95, 8.89], [1.92, 10.47, 9.37], [4.57, 9.67, 9.77], [0.63, 12.67, 10.25], [3.32, 11.86, 10.73], [0.68, 15.25, 10.96], [3.24, 14.45, 11.38], [1.96, 9.62, 11.91], [4.49, 8.82, 12.32], [1.88, 12.24, 12.59], [4.58, 11.43, 13.0], [0.65, 14.42, 13.57], [3.3, 13.62, 14.0], [0.72, 9.16, 14.25], [3.24, 8.37, 14.71], [1.93, 11.41, 15.12], [4.54, 10.63, 15.47], [1.93, 13.96, 16.04], [4.54, 13.15, 16.39], [0.5, 8.33, 16.83], [3.41, 15.35, 17.56], [0.65, 10.91, 17.62], [3.17, 10.21, 17.5], [0.93, 4.27, 31.26], [1.81, 5.84, 28.8], [2.68, 4.28, 27.7], [0.93, 4.28, 26.6], [1.8, 5.85, 24.24], [0.94, 4.35, 21.86], [2.67, 4.3, 20.76], [1.8, 5.82, 19.34], [0.93, 7.4, 31.26], [1.81, 8.97, 28.8], [2.68, 7.41, 27.7], [0.93, 7.41, 26.6], [1.8, 8.98, 24.24], [0.95, 7.37, 21.8], [2.68, 7.38, 20.7], [1.81, 8.94, 19.58], [3.53, 5.83, 31.26], [4.42, 7.41, 28.8], [0.07, 5.85, 27.7], [3.54, 5.85, 26.6], [4.4, 7.41, 24.24], [3.53, 5.86, 21.8], [0.08, 5.83, 20.66], [4.43, 7.39, 19.57], [0.93, 10.52, 31.26], [1.81, 12.1, 28.8], [2.68, 10.54, 27.7], [0.93, 10.54, 26.6], [1.8, 12.1, 24.24], [0.95, 10.54, 21.88], [2.69, 10.54, 20.82], [1.86, 12.08, 19.63], [3.53, 8.96, 31.26], [4.42, 10.53, 28.8], [0.07, 8.97, 27.7], [3.54, 8.97, 26.6], [4.4, 10.54, 24.24], [3.54, 8.95, 21.86], [0.08, 8.93, 20.77], [4.5, 10.54, 19.76], [0.93, 13.65, 31.26], [1.81, 15.22, 28.8], [2.68, 13.66, 27.7], [0.93, 13.66, 26.6], [1.8, 15.23, 24.24], [0.98, 13.66, 21.83], [2.72, 13.7, 20.69], [1.85, 15.32, 19.64], [3.53, 12.09, 31.26], [4.42, 13.66, 28.8], [0.07, 12.1, 27.7], [3.54, 12.1, 26.6], [4.4, 13.67, 24.24], [3.58, 12.15, 21.85], [0.1, 12.16, 20.74], [4.44, 13.76, 19.55], [0.93, 1.14, 31.26], [1.81, 2.72, 28.8], [2.68, 1.15, 27.7], [0.93, 1.16, 26.6], [1.8, 2.72, 24.24], [0.93, 1.14, 21.91], [2.71, 1.15, 20.86], [1.81, 2.7, 19.81], [3.53, 15.21, 31.26], [4.42, 1.15, 28.8], [0.07, 15.23, 27.7], [3.54, 15.23, 26.6], [4.4, 1.16, 24.24], [3.57, 15.2, 21.88], [0.09, 15.24, 20.77], [4.46, 1.2, 19.67], [3.53, 2.71, 31.26], [4.42, 4.28, 28.8], [0.07, 2.72, 27.7], [3.54, 2.72, 26.6], [4.4, 4.29, 24.24], [3.56, 2.73, 21.93], [0.04, 2.74, 20.85], [4.4, 4.22, 19.62]], "largest_force_eV_per_A": 0.017}, "run_times": ["structure search with the learned potential PET-MAD and D3 (136 atoms): 142 s on 16 vCPUs (Intel Xeon).", "r²SCAN+rVV10 relaxation of a slab in our DFT code, 5 runs (56 to 136 atoms): 139 to 788 s each on 16 vCPUs (AMD EPYC, Intel Xeon).", "r²SCAN+rVV10 single point of a slab in our DFT code, 5 runs (56 to 136 atoms): 29 to 219 s each on 16 vCPUs (AMD EPYC)."]}